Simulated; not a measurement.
{"formula": "Ba2Sr6MnTi7O22", "space_group": "Cmm2", "property": "magnetic ordering temperature, exchange couplings and magnons", "method": {"name": "r²SCAN linear response, with a classical Monte Carlo", "program": "The DFT code and UppASD 6.0.2", "known_error": "On insulators it came within a fifth of the measured ordering temperature for 10 of 16 in our first test, but within a quarter for only 3 of 11 in a second, where it gave 0.5 to 5 times the measured one."}, "notes": ["These values belong to the calculated collinear order, which may well not be the real one, and another order would have others.", "The spins are turned slightly, with all the electrons free to relax, and the energy is mapped on E = −Σ J e·e over pairs of unit vectors, so a positive J favours parallel spins.", "The response is on a k-mesh of 125 points, with 772 empty bands and a smearing of 0.1 eV.", "The response leaves out the U with which the crystal was relaxed.", "The model leaves out anisotropy, which can hold a collinear order against a small gain.", "The Curie–Weiss temperature is much rougher than an ordering temperature, and can have the wrong sign where couplings compete.", "A coupling's neighbours are the number of such pairs that an atom of its first site has, on average.", "With the same couplings, quantum spins S would have mean-field and Curie–Weiss temperatures (S + 1)/S times as large as these classical ones.", "For Cr, Mn, Fe and Ni, r²SCAN's couplings are about 1.1 to 1.7 times too strong (judging by Alaei et al., arXiv:2504.15764). Classical spins order too low, which partly hides that in the temperature.", "An element's sites are numbered as they come in the structure.", "The remaining notes are on the crystal's structure and ground state.", "In our tests on oxides, the gap in r²SCAN with a U missed measured ones by 0.5 eV on average, and was about as often too wide as too narrow.", "r²SCAN+U can choose the wrong magnetic order, or give one to a crystal that really has none."], "caution": "Some of these results are doubtful; see the notes after them.", "values": {"neel_temperature_K": null, "mean_field_temperature_K": null, "curie_weiss_temperature_K": 61, "model_keeps_the_order": false, "magnon_bandwidth_meV": null, "mean_spins_with_what_they_induce_μB": {"Mn": 4.74}, "chief_couplings": [{"pair": "Mn–Mn", "distance_Å": 7.79, "neighbours": 2, "spins": "opposed", "J_meV": -20.5}, {"pair": "Mn–Mn", "distance_Å": 7.93, "neighbours": 4, "spins": "opposed", "J_meV": 14.2}, {"pair": "Mn–Mn", "distance_Å": 11.18, "neighbours": 2, "spins": "parallel", "J_meV": 0.6}]}, "structure": {"cell": {"a": 11.183, "b": 11.233, "c": 7.792}, "sites": [["Ba", "4d", 0.2477, 0, 0.0012], ["Sr", "4d", 0.2575, 0, 0.4948], ["Sr", "4e", 0, 0.2567, 0.4949], ["Sr", "4e", 0, 0.2559, 0.0043], ["Mn", "2a", 0, 0, 0.2778], ["Ti", "2a", 0, 0, 0.7297], ["Ti", "2b", 0, 0.5, 0.2492], ["Ti", "2b", 0, 0.5, 0.7473], ["Ti", "4c", 0.25, 0.25, 0.2523], ["Ti", "4c", 0.25, 0.25, 0.7459], ["O", "2b", 0, 0.5, 0.4978], ["O", "2b", 0, 0.5, 0.9968], ["O", "4c", 0.25, 0.25, 0.4996], ["O", "4c", 0.25, 0.25, 0.9926], ["O", "8f", 0.122, 0.1236, 0.7386], ["O", "8f", 0.1231, 0.3756, 0.2509], ["O", "8f", 0.1239, 0.3745, 0.7433], ["O", "8f", 0.127, 0.1304, 0.2507]], "relaxed_in": "r²SCAN+U (U = 1.7 eV on Mn and 1.4 eV on Ti)", "starting_structure": "a calculated one from the Materials Project"}, "ground_state": {"method": "r²SCAN+U", "program": "dft", "energy_above_hull_meV_per_atom": 64, "magnetic_order": "antiferromagnetic"}, "notes_on_the_results": {"notes": ["In this calculation it has a gap of only 0.07 eV. That is judged on a k-mesh, between whose points so narrow a gap may close. The moment on Ti1 (0.11 μB) counts as induced, and not as a spin.", "All of one atom's couplings add up to: Mn −13.9 meV. In such a sum each counts as positive where it favours this order. The model fades them out between 7 and 14 Å, and each sum is of the faded ones, though the chief couplings are given whole. In the model, parallel spins lie 15 meV per spin below this order, with the structure held.", "Cooled in UppASD, the model ends in another collinear order, 54 meV per spin below this order. In that state the Mn–Mn pairs at 7.93 Å that are opposed in this order have a mean cosine of +1.00, and the Mn–Mn pairs at 11.11 Å that are parallel in this order have a mean cosine of −1.00.", "In a classical Monte Carlo (UppASD) the cooled state orders at 265 K, against 367 K in mean field. Since that state isn't the collinear order that was calculated, neither of its temperatures is given as a value. Couplings from small turns may not hold so far from the calculated order, so they suggest only that turning some spins would lower it.", "The remaining notes are on the crystal's structure and ground state.", "The lowest calculated mixture of competing phases rests on the fitted energy of Mn, with which that metal's compounds are usually off by 0.1 eV for each of its atoms, and seldom by over 0.3. Alloys and other metal-rich compounds of Mn are left out in r²SCAN+U, and one of them might lower the mixture.", "In rougher runs, whose k-points may differ, another magnetic order lies only 1.7 meV per Mn above the one that is given, and has a gap in r²SCAN+U that is about 0.5 eV narrower."]}, "run_times": {"this_property": ["r²SCAN single point (76 atoms, 16 k-points, spin-polarised, light settings): 36 s on 16 vCPUs (AMD EPYC).", "r²SCAN single point with exchange couplings (76 atoms, 5×5×5 k-mesh, spin-polarised): 2.1 h on 32 vCPUs (Intel Xeon).", "UppASD, classical Heisenberg Monte Carlo temperature scan with the model's ground state (2 spins and 26 couplings per cell, supercells of some thousands of spins): 18 s on 16 vCPUs (Intel Xeon).", "Together these used 67 vCPU-hours."]}}